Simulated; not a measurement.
{"formula": "Na3Tb2BiS6", "space_group": "C2/m", "property": "electric field gradients and quadrupole couplings", "method": {"name": "r²SCAN", "program": "our DFT code", "known_error": "In our tests on 74 crystals, 83 quadrupole couplings of various elements lay typically 10% from the measured ones, and within 25% four times in five, though small ones can be far off."}, "notes": ["The gradients are for atoms at rest. Vzz is the tensor's principal value of largest size. A coupling is the size of eQVzz/h, for the isotope's tabulated quadrupole moment Q (Stone, IAEA, INDC(NDS)-0833, 2021, and for Bi arXiv:2503.19488). A site's number counts its element's sites in the structure's order. The gradients are calculated with harder PAW data than usual, which can change the gradients at elements other than Bi by about a tenth.", "Spin–orbit coupling is left out, which can move the gradients at and beside Bi. In our tests it moved some heavy elements' by next to nothing, and Bi's in Bi₂Se₃ by over half.", "Any hyperfine field from the 4f moments of Tb is left out.", "The remaining notes are on the crystal's structure and ground state.", "Tb is calculated as trivalent, with its 4f electrons held in the core, so their moment and levels are left out. Its PAW file is pslibrary's, regenerated with an added f projector that was set by agreement with VASP.", "Without spin–orbit coupling, the gap in r²SCAN of a compound of Pb, Bi or Po can be far wider than the real one, as it is in PbTe and Bi₂Te₃.", "With spin–orbit coupling a gap in r²SCAN is usually too narrow, so it needn't be nearer the real one than the gap without.", "The ground state's values with spin–orbit coupling are our DFT code's without it, plus the changes that VASP finds in r²SCAN, since our DFT code can't add it with our PAW files that hold 4f electrons in the core."], "caution": "The crystal's structure or ground state is in some doubt; see the notes after the results.", "values": {"sites": {"Na1": {"Vzz_1e21_V_per_m2": -0.118, "asymmetry": 0.62, "isotope": "23Na", "quadrupole_coupling_size_MHz": 0.296, "highest_NQR_line_MHz": 0.157}, "Na2": {"Vzz_1e21_V_per_m2": -0.106, "asymmetry": 0.12, "isotope": "23Na", "quadrupole_coupling_size_MHz": 0.265, "highest_NQR_line_MHz": 0.133}, "Tb": {"Vzz_1e21_V_per_m2": null}, "Bi": {"Vzz_1e21_V_per_m2": -3.75, "asymmetry": 0.2, "Vzz_axis": "at 54° to its shortest bond (to S)", "isotope": "209Bi", "quadrupole_coupling_size_MHz": 38.2, "highest_NQR_line_MHz": 6.35}, "S1": {"Vzz_1e21_V_per_m2": 5.46, "asymmetry": 0.04, "isotope": "33S", "quadrupole_coupling_size_MHz": 9.16, "highest_NQR_line_MHz": 4.58}, "S2": {"Vzz_1e21_V_per_m2": 5.54, "asymmetry": 0.03, "isotope": "33S", "quadrupole_coupling_size_MHz": 9.3, "highest_NQR_line_MHz": 4.65}}}, "structure": {"cell": {"a": 6.955, "b": 12.046, "c": 7.036, "beta": 109.25}, "sites": [["Na", "2a", 0, 0, 0], ["Na", "4g", 0, 0.3366, 0], ["Tb", "4h", 0, 0.167, 0.5], ["Bi", "2d", 0, 0.5, 0.5], ["S", "4i", 0.2375, 0, 0.7318], ["S", "8j", 0.2472, 0.3301, 0.7318]], "relaxed_in": "r²SCAN", "starting_structure": "a calculated one from the Alexandria database"}, "ground_state": {"method": "r²SCAN", "program": "our DFT code", "energy_above_hull_meV_per_atom": 0, "magnetic_order_without_4f_moments": "none"}, "notes_on_the_results": {"notes": ["In 10²¹ V/m², Vzz comes out as +2.59 (asymmetry 0.05) at Tb. That isn't given as a value, since the 4f electrons are frozen as a round shell, which leaves out their own gradient.", "By Löwdin's projections, Bi's p orbital along the axis of Vzz holds 0.72 electrons, and the two across it 0.69 each on average. These counts move charge from anions to cations, so they compare only between sites with like neighbours, and to about 0.03 electron. In our tests an imbalance of under 0.2 electron followed the gradient poorly.", "The remaining notes are on the crystal's structure and ground state.", "The ground state's band edges weren't searched for again with spin–orbit coupling, so its gap with that may be too wide."]}, "run_times": {"this_property": ["Our DFT code, r²SCAN single point with electric field gradients (12 atoms, 135 k-points, 800 eV cutoff): 37 s on 4 vCPUs (Intel Xeon).", "Our DFT code, r²SCAN single point (12 atoms, 135 k-points): 31 s on 4 vCPUs (Intel Xeon).", "Together these used 4.5 vCPU-minutes."]}}